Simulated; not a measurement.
{"formula": "Ba4Si2Te5Se3", "space_group": "P1", "property": "Pockels effect", "method": {"name": "r²SCAN perturbation theory for χ⁽²⁾, the Raman tensors and the Born charges, and r²SCAN+rVV10 finite displacements for the vibrations at Γ, in a clamped cell at 0 K and at low optical frequency", "program": "The DFT code, with our own scripts for combining those by Veithen, Gonze and Ghosez's formula", "known_error": "In our tests on ten bulk crystals with gaps over 1.5 eV in r²SCAN, a main entry was typically 16% from the measured one and 0.6 to 1.3 times it, but three or four times off against films of AlN and GaN, and other entries were rougher."}, "notes": ["r is in Voigt's notation, with x along a, y along b and z normal to both. Symmetry gives the entries that aren't listed, and all change sign in the inverted crystal.", "Each largest value is over all polarisations of the light and directions of the field. The field's sense, which isn't given, is the one that makes r positive, and its parts' signs follow that.", "A field E changes the refractive index n by −n³rE/2.", "The electrons' and the ions' parts are given for the six largest entries only.", "The values leave out spin–orbit coupling.", "The remaining notes are on the crystal's structure and ground state.", "The gap in r²SCAN+rVV10 is typically 20 to 30% too narrow, by our tests.", "With spin–orbit coupling a gap in r²SCAN+rVV10 is usually too narrow, so it needn't be nearer the real one than the gap without."], "structure": {"cell": {"a": 7.277, "b": 7.364, "c": 9.447, "alpha": 71.27, "beta": 89.91, "gamma": 89.97}, "sites": [["Ba", "1a", 0, 0, 0], ["Ba", "1a", 0.0003, 0.9572, 0.5092], ["Ba", "1a", 0.4804, 0.4639, 0.3772], ["Ba", "1a", 0.4864, 0.4251, 0.9035], ["Si", "1a", 0.487, 0.0049, 0.7416], ["Si", "1a", 0.9902, 0.4149, 0.1545], ["Te", "1a", 0.4928, 0.8086, 0.5677], ["Te", "1a", 0.494, 0.8429, 0.0202], ["Te", "1a", 0.754, 0.2279, 0.6791], ["Te", "1a", 0.9918, 0.6124, 0.3273], ["Te", "1a", 0.9946, 0.5866, 0.8785], ["Se", "1a", 0.2387, 0.216, 0.2095], ["Se", "1a", 0.2412, 0.2033, 0.6866], ["Se", "1a", 0.7433, 0.2169, 0.2097]], "relaxed_in": "r²SCAN+rVV10", "starting_structure": "a guess, made by putting other elements into another crystal's structure, and relaxing or resizing it with learned potentials"}, "values": {"largest_r_pm_per_V": 1.14, "largest_n3r_pm_per_V": 17.1, "largest_n3r_over_the_permittivity_along_the_field_pm_per_V": 1.52, "of_the_largest_r": {"light_polarised": "at θ = 52° from z and φ = 46° from x", "field": "at θ = 44° from z and φ = 64° from x", "electrons_part_pm_per_V": 0.71, "ions_part_pm_per_V": 0.43, "clamped_permittivity_along_the_field": 11.4, "vibrations_that_give_most": [{"frequency_cm-1": 92, "part_pm_per_V": 0.88, "kinetic_energy": "47% on Te and 40% on Ba"}]}, "of_the_largest_n3r_over_the_permittivity": {"light_polarised": "at θ = 53° from z and φ = 52° from x", "field": "at θ = 45° from z and φ = 79° from x", "refractive_index": 2.468, "r_pm_per_V": 1.13, "electrons_part_pm_per_V": 0.71, "ions_part_pm_per_V": 0.41, "clamped_permittivity_along_the_field": 11.1, "vibrations_that_give_most": [{"frequency_cm-1": 92, "part_pm_per_V": 0.94, "kinetic_energy": "47% on Te and 40% on Ba"}]}, "r_pm_per_V": {"r53": -0.78, "r22": -0.66, "r31": -0.57, "r43": -0.46, "r21": 0.45, "r61": -0.44, "r32": -0.43, "r33": 0.41, "r13": -0.28, "r62": -0.24, "r42": -0.22, "r11": 0.22, "r51": -0.22, "r23": -0.18, "r41": 0.11, "r52": -0.06, "r12": 0.04, "r63": 0.03}, "electrons_parts_pm_per_V": {"r53": -0.52, "r22": -0.53, "r31": -0.51, "r43": -0.31, "r21": -0.28, "r61": -0.36}, "ions_parts_pm_per_V": {"r53": -0.26, "r22": -0.13, "r31": -0.06, "r43": -0.15, "r21": 0.73, "r61": -0.08}, "refractive_indices_for_light_polarised": {"at θ = 69° from z and φ = −61° from x": 2.404, "at θ = 80° from z and φ = −155° from x": 2.443, "at θ = 23° from z and φ = 92° from x": 2.484}}, "ground_state": {"method": "r²SCAN+rVV10", "program": "dft", "energy_above_hull_meV_per_atom": 7, "magnetic_order": "none"}, "notes_on_the_results": {"notes": ["The electrons' response keeps r²SCAN's own gap, which is about 1.8 eV on its k-mesh, though a mesh can miss the band edges. The cell is clamped, as above its acoustic resonances, so the part that a piezoelectric strain adds is left out.", "The product n³r is largest for about the same light and field as r."]}, "run_times": {"this_property": ["r²SCAN DFPT Raman tensors and χ⁽²⁾ with their ground state (14 atoms, 36 k-points, 100-point k-mesh for the density and further k-points of its own for the field's response): 10 min on 16 vCPUs (Intel Xeon).", "r²SCAN+rVV10 finite-difference Γ-point phonons with their ground state (14 atoms, 36 k-points): 13 min on 16 vCPUs (Intel Xeon).", "r²SCAN DFPT permittivity and Born charges with their ground state (14 atoms, 36 k-points, 80-point k-mesh for the density and further k-points of its own for the field's response): 3.8 min on 16 vCPUs (Intel Xeon).", "Together these used 7.2 vCPU-hours."]}}